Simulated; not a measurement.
{"formula": "Sr4GeTe5", "space_group": "I4", "property": "Bader charges", "method": {"name": "r²SCAN+rVV10, with Bader's analysis of the density", "program": "our DFT code", "known_error": "In our tests on over 100 crystals, our DFT code's and VASP's mean charges of an element differed by 0.01 e in the median, and by about 0.3 e at most, in perchlorates, where our DFT code's match a calculation with all the electrons."}, "notes": ["Sites are numbered by element in the order of the structure's list, and are given only where an element's atoms differ by 0.05 e or more.", "A Bader charge is not an oxidation state: in a salt it's usually smaller, and in an alloy it also counts how the atoms share the space.", "Our own script averages the atoms' charges, and gives any maximum of the density on a bond between two like atoms of a non-metal or metalloid to those atoms.", "The values leave out spin–orbit coupling.", "The remaining notes are on the crystal's structure and ground state.", "The gap in r²SCAN+rVV10 is typically 20 to 30% too narrow, by our tests.", "With spin–orbit coupling a gap in r²SCAN+rVV10 is usually too narrow, so it needn't be nearer the real one than the gap without."], "values": {"mean_charges_e": {"Sr": 1.47, "Ge": 0.55, "Te": -1.29}, "charges_of_unlike_sites_e": {"Te1": -1.11, "Te2": -1.33}, "mean_basin_volumes_Å3": {"Sr": 20.5, "Ge": 23.3, "Te": 50.0}}, "structure": {"cell": {"a": 10.361, "c": 6.616}, "sites": [["Sr", "8c", 0.0971, 0.301, 0], ["Ge", "2a", 0, 0, 0.4568], ["Te", "2a", 0, 0, 0.0395], ["Te", "8c", 0.0957, 0.2864, 0.4991]], "relaxed_in": "r²SCAN+rVV10", "starting_structure": "a calculated one from the Alexandria database"}, "ground_state": {"method": "r²SCAN+rVV10", "program": "our DFT code", "energy_above_hull_meV_per_atom": 57, "magnetic_order": "none"}, "run_times": {"this_property": ["Our DFT code, r²SCAN+rVV10 single point with Bader charges (10 atoms, 108 k-points): 43 s on 4 vCPUs (AMD EPYC)."]}}